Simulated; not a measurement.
{"formula": "Y2AgO2", "space_group": "I4/mmm", "property": "plasma frequency and Fermi velocity", "method": {"name": "r²SCAN", "program": "The DFT code and BoltzTraP2 26.3.1", "known_error": "In our tests on 28 metals, its plasma frequencies missed the measured ones by 13% in the median and were mostly too high, most of all in the magnets Fe and FeSn, at 1.7 and 2.6 times the measured."}, "notes": ["BoltzTraP2 interpolated the bands from 525 irreducible k-points. The sums over the Fermi surface are at 300 K, without spin–orbit coupling. The plasma frequency is Drude's, unscreened. All electrons are taken to have one mean free path λ, which isn't calculated. Correlations that make electrons heavier are left out."], "structure": {"cell": {"a": 3.905, "c": 11.931}, "sites": [["Ag", "2a", 0, 0, 0], ["Y", "4e", 0, 0, 0.3405], ["O", "4d", 0, 0.5, 0.25]], "relaxed_in": "r²SCAN", "starting_structure": "a calculated one from the Alexandria database"}, "values": {"plasma_frequency_eV": 3.98, "rms_fermi_velocity_1e5_m_per_s": 7.98, "resistivity_times_mean_free_path_1e-16_ohm_m2": 25.1, "lowest_plasma_frequency_eV": 0.66, "highest_plasma_frequency_eV": 4.85, "resistivity_times_mean_free_path_along_best_axis_1e-16_ohm_m2": 16.9, "resistivity_times_mean_free_path_along_worst_axis_1e-16_ohm_m2": 986}, "ground_state": {"method": "r²SCAN", "program": "dft", "energy_above_hull_meV_per_atom": 41, "magnetic_order": "none"}, "notes_on_the_results": {"notes": ["The plasma frequency is 4.85 eV in the ab plane and 0.66 along c, with a root mean square of 3.98. On their own k-mesh, these sums have 0.17 states per eV and atom at the Fermi level.", "The resistivity times λ is 16.9 × 10⁻¹⁶ Ω m² in the ab plane and 986 along c, with a harmonic mean of 25.1."]}, "run_times": {"this_property": ["r²SCAN single point with band energies, 4 runs (5 atoms, 512 k-points): from 7 s (bands at 87 k-points) to 16 s (bands at 320 k-points) on 4 vCPUs (AMD EPYC), summing to 45 s.", "r²SCAN single point with band energies (5 atoms, 512 k-points, bands at 525 k-points): 6 s on 16 vCPUs (Intel Xeon).", "BoltzTraP2, band interpolation and Boltzmann transport, 3 runs (5 atoms, 2 bands): from 4 s (87 irreducible k-points) to 6 s (525 irreducible k-points) on 4 vCPUs (AMD EPYC), summing to 15 s.", "Together these used 5.6 vCPU-minutes."]}}